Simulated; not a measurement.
{"material": "Y₅Ge₃ on ZnO(000-1)", "family": "contacts to zinc oxide and gallium oxide", "design": {"semiconductor": "ZnO", "face": "(000-1)", "contact": "Y5Ge3"}, "name": "Y₅Ge₃ on ZnO(000-1)", "semiconductor": "ZnO", "semiconductor_face": "(000-1)", "contact": "Y5Ge3", "contact_structure": "Mn₅Si₃ type", "contact_space_group": "P6_3/mcm", "spin": "none, so any magnetic order is left out", "terminating_element": null, "segregated_element": null, "method": "Periodic cells of alternating semiconductor and contact, each with two interfaces and its own orientation of the contact, which takes the strain. The learned potential PET-MAD chose each cell's endings and arrangement. Our DFT code then relaxed all but the semiconductor's middle in r²SCAN (PAW, 480 eV). A barrier joins r²SCAN's Fermi level to the bulk's HSE06 band edges through the electrostatic potential in that middle, with spin–orbit coupling in the valence edge. It is the named face's, and the interface energy is the mean of that face's and the opposite one's. The interface energy is against the bulk semiconductor and the strained contact, whose strain energy is the learned potential's, at the chemical potentials given, which are in the middle of any range that is left free, and against the pure element for any added atoms. That with no reservoir has each cell at the potentials that favour it least, of those that the two crystals allow. A relaxation has settled once its forces are under 0.12 eV/Å and the next step promises under 0.03 eV, or once they are under 0.35 eV/Å and two steps have gained under 0.03 eV.", "check_against_measurements": {"summary": "This method failed its comparison with measurements on such contacts. Against published electron barriers of 28 contacts on ZnO and β-Ga₂O₃, it was 0.57 eV off (root mean square), and 0.28 eV too low on average. The difference between two contacts was 0.75 eV off, which is worse than the 0.25 eV of predicting none, as it makes barriers vary with the metal far more than measured ones do. Compounds and interface energies are unchecked. That comparison came before the search was made to favour stoichiometric faces, and a rerun of most of its cases was still worse than predicting none. The calculated gaps of ZnO and β-Ga₂O₃ are only 2.50 and 4.19 eV, against a measured 3.35 (as quoted in Allen's thesis, University of Canterbury, 2008) and 4.88 (as quoted by Mock et al., Physical Review B 96, 245205, 2017), so hole barriers are probably too low. So these values are this method's, and aren't known to be a real contact's.", "properties": {}}, "notes": ["on this polar face the barrier is rough, as the potential's slope in the semiconductor's middle is followed in a straight line to the face", "every interface is clean and at 0 K; the search lets the outer 3 to 4 Å of each crystal mix, which for a reactive metal can take up most or all of the contact, as that may be only 11 Å thick", "the search is short and can miss the lowest arrangement, and the barriers have no image lowering or band bending", "the k-mesh is shifted to leave out the zone's centre, so states at a band's very edge aren't sampled; a negative barrier means that the Fermi level lies in the band, and its size is rough", "VASP supplied the band edges' small steps from the k-mesh to the true extrema, and the spin–orbit shift", "in choosing the cells, any more or less O than a stoichiometric face has was priced at whichever end of the semiconductor's range of chemical potentials favours it least", "the search could add or remove outer atoms, so the element that meets the contact needn't be the one that usually ends this face"], "caution": "Some of these results are doubtful; see the notes after them.", "electron_barrier_eV": 0.13, "hole_barrier_eV": 2.37, "hse06_band_gap_eV": 2.5, "interface_energy_J_per_m2": -4.76, "interface_energy_with_no_reservoir_J_per_m2": -2.49, "values_are": "means over the cells", "cells_without_a_result": 0, "barrier_standard_error_eV": 0.27, "barrier_standard_error_is": "from the 0.27 eV by which such a contact's cells usually scatter", "chemical_potentials_against_the_elements_eV": {"Zn": -1.64, "O": -1.64, "Y": -0.76, "Ge": -1.27}, "cells": [{"contact_face": "(0001)", "contact_strains_percent": [0.8, 0.8], "area_angstrom2": 63.6, "formula": "Ge13O64Y26Zn55", "electron_barrier_eV": 0.13, "hole_barrier_eV": 2.37, "interface_energy_J_per_m2": -4.76, "rough_electron_barrier_at_the_opposite_face_eV": -0.59, "depth_of_the_deepest_atom_whose_bonding_differs_from_the_bulks_angstrom": 5.5, "k_mesh": [4, 4, 1], "largest_force_eV_per_angstrom": 0.069, "relaxation_settled": true, "thickest_mixed_layer_angstrom": 8.6, "contact_atoms": 39, "contact_atoms_over_3.6_angstrom_from_the_semiconductors": 13, "structure_from_the_learned_potential": {"lattice_angstrom": [[6.478, 5.61, 0.0], [-8.097, 2.805, 0.0], [-1.95, 1.956, 37.829]], "species": ["Ge", "Ge", "Y", "Ge", "Y", "Y", "O", "Y", "Ge", "O", "O", "Y", "Y", "O", "O", "Y", "O", "O", "Y", "O", "Y", "O", "Zn", "O", "O", "O", "Zn", "Zn", "Zn", "O", "O", "Zn", "Zn", "Zn", "Zn", "Zn", "Zn", "Zn", "Zn", "Zn", "Zn", "O", "O", "O", "O", "O", "O", "O", "Zn", "Zn", "Zn", "Zn", "Zn", "Zn", "Zn", "O", "O", "O", "O", "O", "O", "O", "Zn", "Zn", "Zn", "Zn", "Zn", "Zn", "Zn", "O", "O", "O", "O", "O", "O", "O", "Zn", "Zn", "Zn", "Zn", "Zn", "Zn", "Zn", "O", "O", "O", "O", "O", "O", "O", "Zn", "Zn", "Zn", "Zn", "Zn", "Zn", "Zn", "O", "O", "O", "O", "O", "O", "O", "Zn", "Zn", "Zn", "Zn", "Zn", "Zn", "Zn", "O", "O", "O", "O", "O", "O", "O", "Y", "Zn", "Zn", "Y", "Zn", "O", "O", "O", "O", "O", "Y", "Y", "O", "Zn", "Zn", "Zn", "O", "Y", "Ge", "Ge", "Ge", "Y", "Y", "Y", "Ge", "Y", "Y", "Ge", "Ge", "O", "Y", "Y", "Y", "Ge", "Y", "Y", "Ge", "Ge", "Y", "Y"], "cartesian_positions_angstrom": [[-0.158, 0.219, -14.837], [-3.553, 3.068, -14.786], [-2.366, 5.79, -14.741], [0.653, 4.599, -14.575], [3.567, 5.607, -14.088], [2.287, 2.089, -14.127], [3.93, 3.478, -13.422], [-1.472, 3.095, -12.536], [-0.41, 5.867, -12.558], [-2.43, 0.924, -12.112], [-5.859, 3.855, -12.226], [0.198, 0.323, -11.863], [-4.568, 2.146, -11.869], [-3.121, 3.669, -11.27], [0.063, 2.448, -11.227], [-3.62, 5.714, -11.338], [-2.412, 7.367, -10.332], [2.909, 3.805, -10.104], [0.805, 4.32, -10.257], [1.801, 6.452, -10.121], [3.904, 5.946, -9.83], [-3.154, 5.535, -7.744], [-1.676, 6.781, -8.463], [-0.136, 5.418, -8.397], [-1.964, 2.208, -9.007], [1.43, 2.734, -7.602], [-2.94, 3.526, -7.94], [3.166, 3.511, -8.087], [1.492, 6.589, -8.137], [-4.818, 2.837, -7.535], [3.11, 5.468, -7.646], [-6.644, 3.511, -7.838], [-0.345, 3.802, -7.345], [-0.968, 1.396, -7.571], [-4.832, 2.827, -5.505], [-3.214, 5.602, -5.662], [-1.678, 2.781, -5.582], [-0.008, 5.686, -5.213], [-0.061, 0.033, -5.662], [1.647, 2.781, -5.506], [3.251, 5.575, -5.662], [-6.508, 3.709, -4.956], [3.27, 3.715, -4.986], [-3.235, 3.778, -4.918], [-1.654, 6.602, -4.979], [-1.675, 0.918, -4.885], [0.034, 3.784, -4.918], [1.662, 6.552, -4.967], [-6.478, 3.74, -2.929], [3.239, 3.74, -2.929], [-3.239, 3.74, -2.929], [-1.619, 6.545, -2.929], [-1.619, 0.935, -2.929], [0.0, 3.74, -2.929], [1.619, 6.545, -2.929], [-4.858, 2.805, -2.296], [-3.239, 5.61, -2.296], [-1.619, 2.805, -2.296], [0.0, 5.61, -2.296], [0.0, 0.0, -2.296], [1.619, 2.805, -2.296], [3.239, 5.61, -2.296], [-4.858, 2.805, -0.316], [-3.239, 5.61, -0.316], [-1.619, 2.805, -0.316], [0.0, 5.61, -0.316], [0.0, 0.0, -0.316], [1.619, 2.805, -0.316], [3.239, 5.61, -0.316], [-6.478, 3.74, 0.316], [3.239, 3.74, 0.316], [-3.239, 3.74, 0.316], [-1.619, 6.545, 0.316], [-1.619, 0.935, 0.316], [0.0, 3.74, 0.316], [1.619, 6.545, 0.316], [-6.478, 3.74, 2.296], [3.239, 3.74, 2.296], [-3.239, 3.74, 2.296], [-1.619, 6.545, 2.296], [-1.619, 0.935, 2.296], [0.0, 3.74, 2.296], [1.619, 6.545, 2.296], [-4.858, 2.805, 2.929], [-3.239, 5.61, 2.929], [-1.619, 2.805, 2.929], [0.0, 5.61, 2.929], [0.0, 0.0, 2.929], [1.619, 2.805, 2.929], [3.239, 5.61, 2.929], [-4.843, 2.814, 4.901], [-3.232, 5.603, 4.921], [-1.644, 2.786, 4.892], [-0.021, 5.677, 4.88], [-0.007, -0.022, 4.914], [1.648, 2.783, 4.89], [3.231, 5.578, 4.922], [-6.472, 3.724, 5.523], [3.244, 3.713, 5.594], [-3.236, 3.736, 5.585], [-1.632, 6.533, 5.619], [-1.629, 0.926, 5.518], [0.004, 3.769, 5.379], [1.616, 6.553, 5.551], [0.017, 3.882, 7.27], [-1.559, 0.923, 7.489], [-6.53, 3.714, 7.492], [1.604, 6.595, 7.502], [-3.182, 3.692, 7.559], [3.193, 3.636, 7.576], [-1.656, 6.582, 7.623], [-1.492, 2.835, 8.074], [3.229, 5.601, 8.078], [1.486, 2.803, 8.104], [0.005, 0.008, 8.186], [-4.873, 2.837, 8.238], [0.028, 5.62, 8.231], [-3.245, 5.55, 8.318], [-0.036, 2.697, 9.856], [-5.048, 3.261, 10.142], [-3.045, 5.019, 10.218], [3.348, 5.596, 10.255], [0.166, 5.8, 10.184], [-1.312, 1.111, 10.601], [-1.215, 4.518, 10.775], [1.606, 4.214, 10.803], [1.393, 1.349, 11.02], [-3.588, 6.747, 11.245], [-1.745, 8.219, 11.685], [2.67, 2.823, 12.018], [2.913, 6.736, 12.112], [-3.484, 3.216, 12.245], [0.952, 6.964, 12.108], [-1.397, 4.544, 12.738], [-0.884, 0.497, 13.621], [3.506, 6.369, 14.078], [-5.304, 2.806, 14.153], [-0.021, 6.057, 14.612], [2.394, 3.652, 14.938], [0.436, 1.168, 15.12], [-3.127, 4.577, 15.144], [3.826, 4.854, 17.277], [-1.42, 6.714, 16.903], [0.412, 4.272, 17.091], [-5.008, 1.97, 17.04], [2.597, 2.156, 17.202], [-2.002, 2.176, 16.789], [1.879, 5.562, 18.416], [-2.854, 4.578, 18.52], [0.222, 0.911, 18.546], [-0.014, 6.248, 20.123], [-5.241, 3.287, 19.985], [-3.018, 1.349, 20.107], [2.267, 3.479, 20.107], [5.077, 4.471, 20.116], [-0.635, 3.352, 20.142], [0.328, 0.807, 21.941], [-2.95, 4.62, 21.749]]}, "structure_relaxed_in_r2scan": {"lattice_angstrom": [[6.478, 5.61, 0.0], [-8.097, 2.805, 0.0], [-1.927, 1.828, 37.769]], "species": ["Ge", "Ge", "Y", "Ge", "Y", "Y", "O", "Y", "Ge", "O", "O", "Y", "Y", "O", "O", "Y", "O", "O", "Y", "O", "Y", "O", "Zn", "O", "O", "O", "Zn", "Zn", "Zn", "O", "O", "Zn", "Zn", "Zn", "Zn", "Zn", "Zn", "Zn", "Zn", "Zn", "Zn", "O", "O", "O", "O", "O", "O", "O", "Zn", "Zn", "Zn", "Zn", "Zn", "Zn", "Zn", "O", "O", "O", "O", "O", "O", "O", "Zn", "Zn", "Zn", "Zn", "Zn", "Zn", "Zn", "O", "O", "O", "O", "O", "O", "O", "Zn", "Zn", "Zn", "Zn", "Zn", "Zn", "Zn", "O", "O", "O", "O", "O", "O", "O", "Zn", "Zn", "Zn", "Zn", "Zn", "Zn", "Zn", "O", "O", "O", "O", "O", "O", "O", "Zn", "Zn", "Zn", "Zn", "Zn", "Zn", "Zn", "O", "O", "O", "O", "O", "O", "O", "Y", "Zn", "Zn", "Y", "Zn", "O", "O", "O", "O", "O", "Y", "Y", "O", "Zn", "Zn", "Zn", "O", "Y", "Ge", "Ge", "Ge", "Y", "Y", "Y", "Ge", "Y", "Y", "Ge", "Ge", "O", "Y", "Y", "Y", "Ge", "Y", "Y", "Ge", "Ge", "Y", "Y"], "cartesian_positions_angstrom": [[-0.121, 0.397, -14.76], [-3.54, 3.202, -14.762], [-2.35, 5.931, -14.684], [0.646, 4.764, -14.46], [3.581, 5.709, -14.1], [2.308, 2.233, -14.12], [3.916, 3.622, -13.412], [-1.504, 3.119, -12.469], [-0.493, 5.935, -12.448], [-2.543, 1.025, -12.115], [-5.738, 4.043, -12.191], [0.339, 0.403, -11.696], [-4.575, 2.211, -11.838], [-3.106, 3.659, -11.086], [0.028, 2.493, -11.174], [-3.718, 5.675, -11.36], [-2.507, 7.382, -10.414], [2.903, 3.838, -10.086], [0.815, 4.368, -10.257], [1.817, 6.46, -10.134], [3.895, 5.973, -9.857], [-3.158, 5.528, -7.786], [-1.522, 6.885, -8.708], [-0.146, 5.342, -8.438], [-1.901, 2.162, -8.826], [1.435, 2.649, -7.636], [-3.037, 3.563, -8.089], [3.153, 3.498, -8.097], [1.448, 6.597, -8.163], [-4.803, 2.816, -7.524], [3.06, 5.46, -7.647], [-6.614, 3.461, -8.285], [-0.386, 3.657, -7.46], [-1.035, 1.107, -7.462], [-4.842, 2.819, -5.54], [-3.196, 5.6, -5.734], [-1.635, 2.828, -5.55], [-0.01, 5.607, -5.256], [-0.064, 0.005, -5.618], [1.655, 2.713, -5.588], [3.249, 5.565, -5.664], [-6.504, 3.674, -4.912], [3.269, 3.686, -4.997], [-3.239, 3.782, -4.913], [-1.632, 6.553, -4.952], [-1.738, 0.967, -4.851], [0.103, 3.737, -4.866], [1.629, 6.531, -4.957], [-6.478, 3.74, -2.929], [3.239, 3.74, -2.929], [-3.239, 3.74, -2.929], [-1.619, 6.545, -2.929], [-1.619, 0.935, -2.929], [0.0, 3.74, -2.929], [1.619, 6.545, -2.929], [-4.858, 2.805, -2.296], [-3.239, 5.61, -2.296], [-1.619, 2.805, -2.296], [0.0, 5.61, -2.296], [0.0, 0.0, -2.296], [1.619, 2.805, -2.296], [3.239, 5.61, -2.296], [-4.858, 2.805, -0.316], [-3.239, 5.61, -0.316], [-1.619, 2.805, -0.316], [0.0, 5.61, -0.316], [0.0, 0.0, -0.316], [1.619, 2.805, -0.316], [3.239, 5.61, -0.316], [-6.478, 3.74, 0.316], [3.239, 3.74, 0.316], [-3.239, 3.74, 0.316], [-1.619, 6.545, 0.316], [-1.619, 0.935, 0.316], [0.0, 3.74, 0.316], [1.619, 6.545, 0.316], [-6.478, 3.74, 2.296], [3.239, 3.74, 2.296], [-3.239, 3.74, 2.296], [-1.619, 6.545, 2.296], [-1.619, 0.935, 2.296], [0.0, 3.74, 2.296], [1.619, 6.545, 2.296], [-4.858, 2.805, 2.929], [-3.239, 5.61, 2.929], [-1.619, 2.805, 2.929], [0.0, 5.61, 2.929], [0.0, 0.0, 2.929], [1.619, 2.805, 2.929], [3.239, 5.61, 2.929], [-4.843, 2.815, 4.903], [-3.233, 5.602, 4.925], [-1.647, 2.792, 4.896], [-0.022, 5.685, 4.88], [-0.009, -0.024, 4.921], [1.646, 2.786, 4.893], [3.227, 5.581, 4.924], [-6.474, 3.726, 5.512], [3.243, 3.715, 5.588], [-3.24, 3.736, 5.588], [-1.636, 6.53, 5.615], [-1.632, 0.927, 5.503], [0.004, 3.774, 5.367], [1.616, 6.557, 5.55], [0.007, 3.897, 7.26], [-1.57, 0.928, 7.485], [-6.523, 3.725, 7.49], [1.6, 6.603, 7.515], [-3.19, 3.694, 7.577], [3.188, 3.644, 7.578], [-1.66, 6.578, 7.643], [-1.49, 2.836, 8.048], [3.226, 5.605, 8.073], [1.474, 2.812, 8.079], [0.002, 0.015, 8.145], [-4.883, 2.843, 8.242], [0.026, 5.628, 8.218], [-3.258, 5.556, 8.31], [-0.038, 2.706, 9.853], [-5.121, 3.169, 10.189], [-3.075, 4.963, 10.222], [3.359, 5.583, 10.267], [0.184, 5.786, 10.205], [-1.313, 1.107, 10.577], [-1.215, 4.511, 10.721], [1.6, 4.217, 10.796], [1.373, 1.358, 10.997], [-3.581, 6.736, 11.229], [-1.763, 8.226, 11.715], [2.668, 2.823, 12.031], [2.905, 6.698, 12.118], [-3.51, 3.198, 12.274], [0.934, 6.94, 12.189], [-1.445, 4.609, 12.687], [-0.939, 0.538, 13.602], [3.45, 6.317, 14.096], [-5.322, 2.935, 14.108], [-0.011, 5.993, 14.557], [2.471, 3.573, 14.948], [0.382, 1.122, 15.128], [-3.029, 4.639, 15.146], [3.828, 4.904, 17.284], [-1.412, 6.742, 16.862], [0.456, 4.293, 17.022], [-4.967, 1.996, 17.022], [2.614, 2.165, 17.182], [-1.994, 2.186, 16.81], [1.874, 5.606, 18.44], [-2.83, 4.603, 18.475], [0.245, 0.933, 18.523], [0.06, 6.236, 20.033], [-5.213, 3.311, 19.976], [-3.002, 1.368, 20.114], [2.28, 3.502, 20.106], [5.123, 4.482, 20.055], [-0.628, 3.353, 20.102], [0.364, 0.797, 21.935], [-2.891, 4.675, 21.742]]}}], "notes_on_the_results": {"notes": ["in cell 1 one or more of the contact's atoms have at least four O neighbours, as in their oxide, which the mixed layer's thickness can miss; the barrier is that of this reacted interface", "in cell 1 the two interfaces together hold much more O than the semiconductor's formula gives, as the search could add and remove atoms; a real contact with less O to draw on could have another barrier", "at electron barriers under 0.37 eV the Fermi level is inside r²SCAN's own conduction band, whose electrons may hold the barrier up", "in its cell the two crystals have mixed, so the interface isn't abrupt: the barrier there is that of the mixed layer found, and not of the contact's own crystal and face, and the interface energy includes the heat of that reaction, as far as this thin cell and short search let it go", "the search could add or remove atoms at the chemical potentials given, as if from a reservoir, and the interface energy includes what that gained; had the two crystals been their only source, with pure elements left over, the same cells would give −2.49 J/m², or less if those elements reacted in turn"]}, "run_times": ["structure search with the learned potential PET-MAD (158 atoms): 1,015 s on 16 vCPUs (AMD EPYC).", "r²SCAN relaxation in our DFT code (158 atoms): 284 s on 16 vCPUs (AMD EPYC).", "r²SCAN single point in our DFT code (158 atoms): 561 s on 16 vCPUs (AMD EPYC)."]}